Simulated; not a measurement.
{"fragment": "Rh(CO)", "formula": "RhCO", "covered_by": "Al*, 12 in the cell, or 11.9 a nm²", "face": "RhAl(110)", "about": "Part of a network of reactions for the thermal atomic layer deposition of RhAl on itself. The slab was cut from the crystal at rev-vdW-DF2's lattice (a = 2.990 Å), and is 6.4 Å thick, with its lowest 50% of atoms held and Al and Rh outermost. In rev-vdW-DF2 it had the lowest surface energy of 8 endings of 5 low-index faces that aren't polar, each in its smallest cell, at chemical potentials midway between those of the film's equilibria with its two neighbouring solids. In rev-vdW-DF2's tests of this slab with Cl, CO and an adatom, a finer k-mesh than the energies' moved an energy of adsorption by up to 0.04 eV (2.3%), a wider cell (where the site was the same) by 0.009 eV (0.5%), and more held layers by 0.06 eV (3.7%), where the percentages are of those energies' mean size.", "method": "Plane-wave PAW DFT in our DFT code. rev-vdW-DF2 made the structures and vibrations, from starts that learned potentials proposed, and r²SCAN+rVV10, optB88-vdW and RPBE are single points on those structures. optB88-vdW is close kin to rev-vdW-DF2, so their agreement shows little. RPBE has no dispersion, so it binds large fragments too weakly, to the slab and to each other. A star marks what is adsorbed. Energies are electronic, with no zero-point energy unless they say so. PET-MAD ran with D3 dispersion. The slab is Al32Rh32, with its lowest 32 atoms held, in a cell of 1.01 nm² by 25 Å, with a dipole correction. Its k-mesh is 2×2 shifted for structures and 3×3 for energies, which are extrapolated from a Gaussian smearing of 0.2 eV. Each energy had a search for lower electronic states. rev-vdW-DF2's also tested for a magnet, and the other methods have spin only where it found one. In a bond or a structure the slab's atoms are marked (s) and the layer's (l), and z is from the slab's highest atom under the layer alone. Atoms count as bonded within 1.22 times the sum of their covalent radii plus 0.1 Å, and hollows of different stacking aren't told apart. Wavenumbers are with the slab held still, so by the reduced mass the stretch of a bond to one of its atoms is too low, by up to about half where that atom is much the lighter. The layer is held still too, so the stretch of a heavy atom's bond to one of its light atoms can be several times too low. The layer serves as the surface. Its atoms stay near their places in the lowest arrangement found in which all touch the slab, and none of the slab's moves by over about 1.8 Å. Each energy is taken against that layer alone. Whatever the equation names is added to the whole layer. Whether such a layer would form, or last at a process's temperature, isn't tested here.", "the_layer_alone_in_rev-vdW-DF2": {"copies_by_their_bonds": {"Al to 2 Al and 2 Rh": 8, "Al to 2 Al": 4}, "contacts_of_bonding_length_between_copies": {"Al–Al": 20}}, "known_errors": ["Against 9 binding energies of H, O and small molecules on Ru, Rh and Ir, derived from measurements, the mean absolute error was 0.33 eV (29% of the mean size) in rev-vdW-DF2, 0.49 (43%) in r²SCAN+rVV10, 0.33 (29%) in optB88-vdW and 0.29 (25%) in RPBE. In rev-vdW-DF2, all of them were too strong. RPBE's error is mostly that of NH₃ and two alkanes, which it binds too weakly or not at all. In rev-vdW-DF2, 7 differences between them of over 0.2 eV (0.61 on average) were 25% off, and 100% had the right sign. So rev-vdW-DF2 missed our pass mark (0.2 eV and 25%, with differences under 50% off and 85% right in sign). Trends between faces are barely tested. No measured case had a halogen, a precursor or a large ligand, or was on Mo or a compound.", "In all 26 whole reactions that were checked against tabulated enthalpies (of metal halides, carbonyls and RuO₄), all four methods put the way from the gaseous precursor to the film too far uphill, by a mean 1.6 to 1.9 eV a molecule (47% to 57% of the mean size). Their spread doesn't show this error, and how it's shared among the steps is unknown.", "That check is of clean faces. Among spectators only two values were checked, water's binding among O on Ru and CO's barrier to burning among O on Rh (with 0.44 of a layer, against the measured 0.5), and the mean absolute error was 0.18 eV (20% of the mean size) in rev-vdW-DF2, 0.33 (37%) in r²SCAN+rVV10, 0.18 (21%) in optB88-vdW and 0.27 (30%) in RPBE. These are too few for a pass.", "A lower arrangement may exist. A fragment that is no step's reactant has seldom had such a start.", "Of 161 random states and tops on covered faces, a search twice as long from another seed found one lower by over 0.1 eV for 29 (18%), by 1.12 eV at most, and only a higher one for 25. It found one for 1 of the 2 that had none.", "In 14 random cases with no spin in the narrower cells, VASP's r²SCAN+rVV10 gave the saddles' heights over their two ends within 0.008 eV of this program's on average (1.0% of their mean size), and 0.04 eV at worst."], "search": "The learned potential PET-MAD relaxed 112 starts, and then 64 changes to the lowest. Another learned potential relaxed the lowest again, with more starts. DFT relaxed 2 of the proposed structures.", "reaction": "Rh(solid) + CH4(g) + H2O(g) → Rh(CO)* + 3 H2(g)", "its_energy_eV": {"covered": {"rev-vdW-DF2": -0.3, "r²SCAN+rVV10": -0.33, "optB88-vdW": -0.33, "RPBE": -0.23, "range": "0.10 eV, 34% of their mean size (0.03 eV without RPBE)", "signs": "agree"}, "clean": {"rev-vdW-DF2": 1.74, "r²SCAN+rVV10": 1.92, "optB88-vdW": 1.57, "RPBE": 1.8}}, "rise_from_the_clean_face_eV": {"rev-vdW-DF2": -2.04, "r²SCAN+rVV10": -2.25, "optB88-vdW": -1.9, "RPBE": -2.03, "range": "0.35 eV, 17% of their mean size (0.35 eV without RPBE)", "signs": "agree"}, "in_rev-vdW-DF2": {"bonded": "Rh to 8 Al", "bonded_on_the_clean_face": "Rh to 2 Al and 2 Rh", "bonds_to_the_slab_Å": {"Rh1–Al(l)": [2.66, 2.66, 2.66, 2.66, 2.99, 2.99], "Rh1–Al(s)": [2.85, 2.85]}, "own_bonds_Å": {"Rh1–C2": 1.87, "C2–O3": 1.16}, "bader_charge_e": -1.54, "bader_charges_e": {"Rh1": -1.35, "C2": 0.93, "O3": -1.11}, "work_function_eV": {"the_layer_alone": 4.58, "with_it": 4.54}, "wavenumbers_cm-1": "49 56 91 92 95 393 406 459 1986", "structure_Å": "Rh1 0.00 0.00 2.36; C2 0.00 0.00 4.23; O3 0.00 0.01 5.38; Al(s) 0.88 1.24 -0.05; Al(s) -0.88 -1.24 -0.05; Al(l) 1.72 2.44 2.54; Al(l) 2.64 -0.07 2.02; Al(l) -2.64 0.06 2.02; Al(l) -1.72 -2.44 2.54; Al(l) -0.94 2.47 2.02; Al(l) 0.94 -2.47 2.02"}, "run_times": ["a search for a fragment's layers with the learned potential PET-MAD (84 atoms): 952 s on 16 vCPUs (AMD EPYC).", "anneals by molecular dynamics, and relaxations with a learned potential, and not DFT (76 atoms): 121 s on one shared H100.", "relaxations with a learned potential, and not DFT, 2 runs (76 to 79 atoms): 1 to 23 s each on one shared H100.", "rev-vdW-DF2 relaxation of a slab in our DFT code, 6 runs (76 to 79 atoms): 30 to 146 s each on 16 vCPUs (AMD EPYC).", "rev-vdW-DF2 single point on a slab in our DFT code, with a search for lower electronic states, 4 runs (76 to 79 atoms): 47 to 539 s each on 16 vCPUs (AMD EPYC, Intel Xeon).", "a search for a fragment's poses with the learned potential PET-MAD (79 atoms): 422 s on 16 vCPUs (AMD EPYC).", "r²SCAN+rVV10 single point on a slab in our DFT code, with a search for lower electronic states, 2 runs (76 to 79 atoms): 81 to 223 s each on 16 vCPUs (AMD EPYC, Intel Xeon).", "optB88-vdW single point on a slab in our DFT code, with a search for lower electronic states, 2 runs (76 to 79 atoms): 60 to 104 s each on 16 vCPUs (AMD EPYC, Intel Xeon).", "RPBE single point on a slab in our DFT code, with a search for lower electronic states, 2 runs (76 to 79 atoms): 22 to 26 s each on 16 vCPUs (AMD EPYC).", "rev-vdW-DF2 force constants of an adsorbate by finite differences in our DFT code (79 atoms): 591 s on 16 vCPUs (Intel Xeon)."]}